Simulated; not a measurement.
{"formula": "FeRhPdPt", "space_group": "I-4m2", "property": "electric field gradients and quadrupole couplings", "method": {"name": "r²SCAN", "program": "our DFT code", "known_error": "These runs use our DFT code's usual PAW data, as the ground state did."}, "notes": ["The gradients are for atoms at rest. Vzz is the tensor's principal value of largest size. A coupling is the size of eQVzz/h, for the isotope's tabulated quadrupole moment Q (Stone, IAEA, INDC(NDS)-0833, 2021).", "Spin–orbit coupling is left out, which can move the gradients at and beside Pt. In our tests it moved some heavy elements' by next to nothing, and Bi's in Bi₂Se₃ by over half.", "We haven't compared a gradient at Pt with measurement, so the known error doesn't cover it.", "The gradients are those of the magnetic state, whose order, uneven filling of the orbitals or slight distortion can give a site a gradient or an asymmetry that the structure's symmetry forbids. Where it makes a site's atoms differ, the largest is given. An NQR line leaves out the hyperfine field of that order, which would split it.", "The remaining notes are on the crystal's structure and ground state.", "r²SCAN puts the magnetic metals Cr, Fe and Co too low in energy beside many of their compounds, so one that has been made can seem unstable, most of all where that element is among its competing phases.", "The magnetic orders were compared without spin–orbit coupling, which is strong on Rh, and can change which is lowest.", "r²SCAN can give a metal moments that are too large, or that the real one lacks, and can choose the wrong order."], "caution": "Some of these results are doubtful; see the notes after them.", "values": {"sites": {"Fe": {"Vzz_1e21_V_per_m2": -1.13, "asymmetry": 0.0}, "Rh": {"Vzz_1e21_V_per_m2": -3.72, "asymmetry": 0.0}, "Pd": {"Vzz_1e21_V_per_m2": 1.41, "asymmetry": 0.0, "isotope": "105Pd", "quadrupole_coupling_size_MHz": 22.6, "highest_NQR_line_MHz": 6.77}, "Pt": {"Vzz_1e21_V_per_m2": -1.05, "asymmetry": 0.0, "Vzz_axis": "along c"}}}, "structure": {"cell": {"a": 3.832, "c": 7.768}, "sites": [["Fe", "2a", 0, 0, 0], ["Rh", "2b", 0, 0, 0.5], ["Pd", "2c", 0, 0.5, 0.25], ["Pt", "2d", 0, 0.5, 0.75]], "relaxed_in": "r²SCAN", "starting_structure": "a calculated one from the Alexandria database"}, "ground_state": {"method": "r²SCAN", "program": "our DFT code", "energy_above_hull_meV_per_atom": 54, "magnetic_order": "ferromagnetic"}, "notes_on_the_results": {"notes": ["By Löwdin's projections in our DFT code, Pt's d orbitals hold 9.01 electrons, and dxy + dx²−y² − (dxz + dyz)/2 − dz² is 0.00, with z along the axis of Vzz. These counts move charge from anions to cations, so they compare only between sites with like neighbours, and to about 0.03 electron. A positive imbalance makes Vzz more positive, but uneven p orbitals, which aren't counted, often outweigh it.", "The gradient at Pd and Pt is what is left of large parts that cancel. In our repeats of gradients over 0.3 × 10²¹ V/m² that passed our other checks, our DFT code's and VASP's sizes differed by over a quarter at 3 of 36 sites of Pd.", "At Fe, Rh and Pd, a coarser mesh of k-points may change the gradient by up to a quarter, or by 0.04 × 10²¹ V/m² where it is small."]}, "run_times": {"this_property": ["Our DFT code, r²SCAN single point with electric field gradients (4 atoms, 18,000 k-points, spin-polarised): 99 s on 16 vCPUs (Intel Xeon).", "Our DFT code, r²SCAN single point with electric field gradients on a coarser k-mesh as a check (4 atoms, 6,615 k-points, spin-polarised): 2.6 min on 4 vCPUs (Intel Xeon).", "Our DFT code, r²SCAN single point (4 atoms, 3,456 k-points, spin-polarised): 3.0 min on 4 vCPUs (Intel Xeon).", "Together these used 49 vCPU-minutes."]}}